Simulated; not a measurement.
{"formula": "GdRh2", "space_group": "Fd-3m", "property": "magnetic ground state among collinear orders", "method": {"name": "r²SCAN", "program": "dft", "known_error": "On compounds whose moments are Gd's in our tests, it told rightly whether a magnet has a net moment or is an antiferromagnet in 74 of 88, and gave a net moment to 14 of the 68 antiferromagnets. Its competing phases and elements may have used one too. Put on one zero, their energies agreed within 0.13 meV per atom in nine of ten, but about one magnetic run in fifty ended in another state."}, "notes": ["The moments are spins alone, and a site's is that within a sphere whose radius is about 0.4 of its atom's shortest bond.", "The polarisation is averaged over about 0.1 eV.", "r²SCAN can choose the wrong magnetic order in a metal."], "caution": "Some of these results are doubtful; see the notes after them.", "structure": {"origin_choice": 2, "cell": {"a": 7.523}, "sites": [["Gd", "8a", 0.125, 0.125, 0.125], ["Rh", "16d", 0.5, 0.5, 0.5]], "relaxed_in": "r²SCAN", "starting_structure": "a calculated one from the Materials Project"}, "values": {"magnetic_order": "ferromagnetic", "kind_of_order_is_decided_in_this_method": true, "net_moment_μB_per_formula_unit": 7.03, "magnetisation_T": 1.54, "site_moments_μB": {"Gd": 7.13, "Rh": -0.15}, "spin_polarisation_at_fermi_level_percent": 5, "list_of_orders": [{"order": "parallel spins", "energy_meV_per_magnetic_atom": 0}, {"order": "spins opposed in 3/4 of the Gd–Gd pairs at 3.26 Å and 1/4 at 6.24 Å", "energy_meV_per_magnetic_atom": 15.3}, {"order": "spins opposed in 1/4 of the Gd–Gd pairs at 3.26 Å and 3/4 at 6.24 Å", "energy_meV_per_magnetic_atom": 16.4}, {"order": "spins opposed in 1/4 of the Gd–Gd pairs at 3.26 Å and 7/12 at 6.24 Å", "energy_meV_per_magnetic_atom": 17.5}, {"order": "spins opposed in all of the Gd–Gd pairs at 3.26 Å and all at 6.24 Å", "energy_meV_per_magnetic_atom": 26}]}, "measured": ["The measured net moment is about 7 μB per formula unit, by magnetic measurements (Tari et al., Journal of the Less-Common Metals, 1981).", "A measured moment includes the orbital part, which a calculation without spin–orbit coupling leaves out.", "Measured: net moment 2.33 μB/atom (roughly, by magnetic measurements).", "Measured: saturation moment per atom 2.343 μB (magnetisation in fields up to 50 kOe).", "Measured: saturation moment per atom 2.27 μB (cubic Laves)."], "ground_state": {"method": "r²SCAN", "program": "dft", "energy_above_hull_meV_per_atom": 0}, "notes_on_the_results": {"notes": ["By their coarse meshes of k-points, the list's energies can be several meV off.", "This is the lowest state found from six collinear starts. The list's distances and energies, per Gd, are from rougher runs with fewer k-points, on the structure relaxed from parallel spins. With the full k-points, and relaxed only where that promised a gain, the best other state lies 17.1 meV per Gd higher. The list leaves out further states, from +21 up."]}}